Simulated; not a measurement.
{"film": "amorphous In–Ga–Zn oxide (In:Ga:Zn = 1:1:4)", "defect": "one added H", "method": "Plane-wave PAW DFT in VASP 6.6.1, with the potentials In_d, Ga_d_GW, Zn, O and H, at 450 eV, in a periodic amorphous cell of about 72 metal atoms, made self-consistent at the one k-point (¼, ¼, ¼). Each run begins with a rough one in PBEsol, which in a charged cell gives a BRMIX warning, as it starts from neutral atoms. Every run is a single point at a structure that r²SCAN relaxed in our DFT code, in a cell that a learned potential had quenched. A defect's structure is a minimum from a search about one site. It needn't be the lowest there, nor its charge the stable one. The cell has one defect for about 100 O, and a uniform background cancels any charge. Its O are matched to the perfect film's by the least movement, which also names any vacant site, and a distance from the defect is from the nearest of that site and its H. r²SCAN and LAK are meta-GGAs, and HSE06 is a screened hybrid. A shift is a core electron's binding energy, as XPS sees it, less its element's mean in the perfect cell. An initial-state shift has no hole, and is that of the depth of r²SCAN's 1s level, for the metals too. A shift with the hole comes from the cost in total energy of taking an electron from one atom's O 1s, In 3d, Ga 2p or Zn 2p shell and out of the cell, while the valence electrons relax, without spin, and the atoms and the other core electrons are held. That cost less the 1s level's depth is set against its mean over eight O, or two atoms of that metal, drawn at random from the perfect cell, and the difference is added to the initial-state shift. A defect's cell is aligned with the perfect one on the levels of the half of the atoms that lie furthest from the defect. The atoms described are any hydroxyl's O, the nearest metal to any H on metal and, where electrons are trapped, the nearby metal or pair of metals whose spheres gain most s electrons in r²SCAN. Beside an H, those must also match the metals that hold the electrons in our DFT code. If that leaves no O or no metal, the most changed one is added, which is that within 4 Å whose 1s level the defect moves most, up or down. In, Ga and Zn count as bonded to O within 2.65, 2.35 and 2.5 Å, and to H within 2.45, 2.2 and 2.25, and H to O within 1.3.", "film's_making": "The film is modelled by 6 cubic, periodic and stoichiometric cells of 156 atoms, with no surface and no hydrogen of their own. A learned potential cooled each from a melt, at 10 K/ps from 1,900 to 700 K, at no pressure. 2 more of this film's cells were dropped for beginning to crystallise. r²SCAN relaxed the cells to zero pressure, though a cube keeps a shear stress of about 1 GPa, and aged them: it put a vacancy (neutral, and +2) or a proton at each O, or a hydride beside each metal atom, relaxed, undid that and relaxed again, and kept any form that was over 0.04 eV lower with no O–O or metal–metal bond. A wider search can still find lower ones. A sputtered or ALD film isn't made so, and its structure may differ.", "known_errors": "An initial-state shift can have the wrong sign beside a defect: in our first 450 or so defects, r²SCAN's hole added 0.4 to 1.0 eV at a hydroxyl, and took 0.3 to 1.0 eV from a metal with trapped electrons, 0.2 ± 0.1 from a hydride's metal and 0.1 ± 0.2 from an O beside a vacancy. Beside a charged defect that was alone, with no free carriers, the shifts would be roughly 0.2 eV higher for each positive charge and lower for each negative one, which can be 100% of them, and that isn't added. The few drawn atoms leave the zero of the shifts with a hole unsure by about 0.04 eV, or 8% of a shift of 0.5 eV. In five defects' cells, a cutoff of 600 eV or four k-points moved r²SCAN's shifts by at most 0.01 eV, or 2% of their mean size. Between gases, such shifts were within about 5% of those of PySCF with all electrons, though each metal had only two or three gases. No larger cell was tried, and no second code has repeated a film.", "lab_check": "Against hydroxyls' measured O 1s shifts in eight crystalline hydroxides and oxyhydroxides, r²SCAN's were 14% (0.16 eV) off on average, mostly too small, which passes our bar of 25%. LAK's and HSE06's were 12% off. In amorphous InGaZnO₄, ZnGa₂O₄ and ZnAl₂O₄, seven separations of O 1s from a metal's line, less the same in that metal's own oxide, were 92% (0.23 eV) off in r²SCAN, which misses that bar, though the sources themselves scatter by 0.1 to 0.3 eV. The shifts of metal–metal bonds in GaSe and InSe had the right sign and were 33% too small, but are too few for a test. No shift at a vacancy or a hydride was checked.", "series": "XPS shifts: added H atoms in amorphous In–Ga–Zn oxide (In:Ga:Zn = 1:1:4)", "cell": {"name": "cell 6, site 118", "atoms_with_no_defect": "In12 Ga12 Zn48 O84", "side_Å": 12.51, "film's_density_g/cm³": 5.7}, "charge": "−1", "hydrogen_is": "a hydroxyl", "atoms_within_4_Å_of_the_defect_or_described_below,_by_their_numbers_in_this_cell,_xyz_in_Å": "H 156: 0.00 0.00 0.00; O 145: -0.54 0.65 0.51; O 115: 0.60 -0.93 -1.29; Zn 46: -0.47 2.20 -0.83; Ga 14: -1.21 -1.06 -1.99; Zn 28: -2.64 -0.02 -0.19; Ga 16: -1.02 0.30 2.49; Zn 56: 1.58 -2.28 -0.34; O 89: 1.23 2.77 0.04; O 146: -0.36 -1.46 2.75; O 118: -0.40 1.74 -2.76; O 152: -2.77 0.32 1.82; In 0: 2.00 1.89 2.01; O 153: 0.16 1.65 2.99; In 2: 1.37 -0.22 -3.20; Zn 62: 2.69 2.08 -1.20; O 119: 2.58 -0.18 2.55; Ga 19: 1.48 -1.67 2.91; O 132: -1.94 -2.84 -1.78; O 97: 2.21 -2.76 1.58; Zn 33: 3.85 -0.36 0.58; O 124: 3.42 -1.76 -0.71; O 109: 3.60 1.51 0.50; O 84: -0.44 -1.24 -3.72; O 111: 0.44 -3.93 -0.14", "about_this_form": ["This form is a minimum in r²SCAN, but not in HSE06. Relaxing it in HSE06 in our DFT code led to another structure, with a move of 0.9 Å and a formation energy about 0.2 eV lower. All values here, HSE06's included, are at r²SCAN's structure.", "In r²SCAN this form's highest filled level lies over the conduction edge or within 0.3 eV of it, so in a larger cell the band may take its electrons.", "Its H is bonded as at charge +1, and metals nearby trap the two further electrons. Except in Ga-rich films with no In, such forms nearly always lie over their site's form at +1 in HSE06, even with the Fermi level at the conduction edge.", "The film doesn't go back once this defect is undone, so its changes include a lasting rearrangement."], "atoms": [{"line": "O 1s of atom 145", "is": "a hydroxyl's O", "neighbours_(and_how_many_O_each_metal_has)": "Zn at 2.04 Å (4 O), Ga at 2.07 Å (5 O), Zn at 2.31 Å (4 O); H at 0.988 Å", "from_the_defect_Å": 0.99, "in_the_perfect_film": "Ga at 1.84 Å (4 O), Zn at 1.90 Å (4 O), Zn at 2.09 Å (4 O), Zn at 2.48 Å (5 O)", "moved_from_there_Å": 2.31, "initial-state_shift_in_r²SCAN_eV": 0.09, "of_which_the_change_from_the_perfect_film_eV": 0.17, "shift_with_the_hole_eV": {"r²SCAN": 0.44, "LAK": 0.52, "HSE06": 0.39}}, {"line": "Ga 2p of atom 14", "is": "a metal with a share of the trapped electrons", "neighbours": "O at 1.91, 1.93 and 1.95 Å; nearest metal Zn at 2.52 Å", "from_the_defect_Å": 2.56, "in_the_perfect_film": "O at 1.84, 1.84, 1.86 and 1.88 Å; nearest metal In at 2.86 Å", "moved_from_there_Å": 0.27, "s_electrons_gained_in_r²SCAN": 0.13, "initial-state_shift_in_r²SCAN_eV": -0.14, "of_which_the_change_from_the_perfect_film_eV": -0.09, "shift_with_the_hole_eV": {"r²SCAN": -0.75, "LAK": -0.77, "HSE06": -0.83}}], "other_atoms_within_4_Å": {"columns": "the atom (and its neighbours), its distance from the defect in Å, its initial-state shift in r²SCAN, and the change in that from the perfect film, in eV", "rows": ["O 115 (InGaZn) 1.70 -0.27 0.09", "Zn 46 (4 O) 2.39 -0.04 0.00", "Zn 28 (4 O) 2.64 0.20 0.67", "Ga 16 (5 O, was 4 O) 2.71 0.17 0.13", "Zn 56 (4 O) 2.79 0.16 0.02", "O 89 (In2Zn2) 3.03 -0.02 -0.13", "O 146 (Ga2Zn) 3.13 0.37 -0.04", "O 118 (InZn2, was In2Zn2) 3.29 -0.03 0.32", "O 152 (InGaZn2, was GaZn2) 3.33 -0.36 0.12", "In 0 (5 O, was 6 O) 3.41 0.25 -0.11", "O 153 (InGaZn) 3.42 0.04 -0.29", "In 2 (5 O, was 6 O) 3.49 -0.06 0.14", "Zn 62 (4 O) 3.61 0.35 0.01", "O 119 (InGaZn2) 3.63 0.44 -0.05", "Ga 19 (4 O) 3.66 0.24 0.05", "O 132 (InGa2Zn) 3.87 0.18 -0.42", "O 97 (GaZn3) 3.88 0.17 -0.05", "Zn 33 (4 O) 3.91 0.41 -0.01", "O 124 (Zn3) 3.92 -0.42 0.03", "O 109 (InZn3) 3.93 0.15 -0.09", "O 84 (InGaZn) 3.95 -0.36 -0.23", "O 111 (InZn3) 3.95 0.15 -0.11"]}, "initial-state_shifts_in_r²SCAN_of_the_cell's_83_O_other_than_a_hydroxyl's": {"mean_change_from_the_perfect_film_of_the_13_within_4_Å_eV": -0.07, "greatest_eV": {"here": 0.72, "at_the_same_sites_in_the_perfect_film": 0.64}, "number_over_+0.8_eV": {"here": 0, "at_the_same_sites_in_the_perfect_film": 0}}, "rough_addition_to_the_shifts_beside_the_defect_if_it_were_alone,_with_no_background_or_free_carriers,_as_a_point_charge_in_the_film's_calculated_static_permittivity_eV": -0.22, "mean_seconds_for_one_hole_on_16_vCPUs,_with_the_last_two_starting_from_r²SCAN's_orbitals": {"the start in PBEsol": 236, "r²SCAN": 376, "LAK": 398, "HSE06": 2586}, "run_times": ["r²SCAN ground state, with core levels and field gradients, in VASP, 2 runs (156 to 157 atoms): 550 to 728 s each on 16 vCPUs (Intel Xeon).", "single points with a core hole in r²SCAN, then LAK, then HSE06, in VASP, 2 runs (157 atoms): 3,336 to 3,862 s each on 16 vCPUs (AMD EPYC).", "LAK ground state, with core levels and field gradients, in VASP (157 atoms): 766 s on 16 vCPUs (Intel Xeon).", "HSE06 ground state, with core levels and field gradients, in VASP (157 atoms): 2,875 s on 16 vCPUs (AMD EPYC)."]}